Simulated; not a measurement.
{"property": "capture of carriers at a defect's level", "host": "crystalline InGaZnO₄, with Ga and Zn ordered in rows", "formula": "InGaZnO4", "space_group": "P2/m", "defect": "Li on a site of Zn next to Li on a site of Zn", "symbol": "Li_Zn–Li_Zn", "level": "(-1/-2)", "series": ["Capture at the levels of Li_Zn–Li_Zn in crystalline InGaZnO₄, with Ga and Zn ordered in rows", "Capture at the (-1/-2) level of Li_Zn in crystalline InGaZnO₄, with Ga and Zn ordered in rows, alone and with a neighbouring defect"], "method": "Every value is calculated by DFT, and not measured, in our plane-wave PAW DFT code. Each is under its method's name: the screened hybrid HSE06; DD-r²SCAN, which is r²SCAN with a share of 1/ε∞ = 0.247 of unscreened exact exchange; the middle-range hybrid HISS; or plain r²SCAN, whose gap is too narrow. The cell has 168 sites, on r²SCAN's lattice, with one mean-value k-point and smooth cutoffs centred on 510 eV (HSE06 and HISS) and 540 eV (DD-r²SCAN and r²SCAN). Each charge's start came from a search of many sites, shapes and spins in r²SCAN and HSE06, on an earlier build. HSE06 relaxed those starts. To find two states that a downhill path joins, one charge's structure is then given the other charge and relaxed. Each method relaxed both states at those spins, and followed each along the line through the minima, with closed shells kept unpolarised. Lower electronic states were searched for at both minima's structures, and not at the other points. The points take a looser SCF tolerance than the default, which moved a test's energy by under 0.2 meV. Where the carrier leaves its orbital on the defect, the difference of the two curves is extended as a straight line. Levels have Kumagai and Oba's correction (Phys. Rev. B 89, 195205), and count from that method's own band edges. The ions beyond the cell are added, as a second vibration that a point charge displaces, to the relaxation energies, Huang–Rhys factors, light, barriers and cross-sections. Cross-sections follow Alkauskas, Yan and Van de Walle (Phys. Rev. B 90, 075202), on each method's anharmonic curves. All take HSE06's electron–phonon coupling with the bands within 26 meV of the edge, uncorrected for the cell's charge, and a point charge's Sommerfeld factor at HSE06's harmonic mean mass. That analysis is by our own code. There is no spin–orbit coupling, dispersion term, vibrational entropy or narrowing of the gap by vibrations.", "lab_check": {"result": "This kind missed most of the marks that were set before it was compared with measurements. Only its levels passed. The figures are HSE06's, mostly for Si, Ge and GaN, and no gate oxide or silicon nitride was checked.", "levels": "Passed in HSE06 and DD-r²SCAN, and missed in the other two. 55 of 57 were found, and missed by 0.13 eV on average (10% of the gap), and by up to 0.67. DD-r²SCAN's missed by 0.13, HISS's by 0.18 and r²SCAN's by 0.28. Differences within a host missed by 0.14 eV, which is 90% of their mean size, though those over 0.2 eV had the right sign in 93% of pairs. The only three in oxides (Ga₂O₃ and ZnO) were all about 0.4 eV too shallow (34 to 71% of their depth). HSE06's gaps of GaN and AlN are 8% too narrow, and the other hybrids' 5 to 16% too wide. Oxides' gaps may be further off.", "relaxation_energies": "Missed. 20 were too large by 0.17 eV on average (53% of the measured mean), as an offset and not a factor, and the other hybrids' were larger still. In GaN about 0.07 eV of that comes from how the measured ones are defined. Changes within a host were good to 28%, and those over 0.1 eV had the right sign in 96% of pairs. Ten phonon energies were 37% too low, largely as they leave out the ions beyond the cell.", "light": "Missed. All 16 energies were too low, by 0.45 eV on average (17%; DD-r²SCAN's missed by 12% and HISS's by 11%) and by up to 1.3 in ZnO, though changes over 0.2 eV within a host all had the right sign. Ten widths in GaN were within 11% on average, but their order was unreliable.", "cross_sections": "Missed badly. 30 of 44 got a value. The 16 that release under three times their relaxation energy were off by a median factor of 10, and by up to 10⁵. The other 14 were off by a median factor of about 6,000, and by up to 10¹⁰ or more, nearly all too low, as were all 7 at attractive centres.", "barriers": "Missed. The cross-sections' own had a value for only 11, which missed by 0.02 eV on average, or as much as their size. Of the 16 classical barriers on the curves, 8 were under 0.1 eV, and the rest were 0.12 to 2.3 eV. So a high barrier or a small cross-section here doesn't show that the real capture is slow."}, "known_error": "A random sample, of 69 levels of 25 defects, was repeated in HSE06 in a cell about twice as large, at one k-point. In gaps over 2 eV the levels moved by 0.3% of the gap on average, the relaxation energies by 1.5% of their mean and the barriers by 5% of theirs. In narrower gaps those were 1.3%, 7% and 27%, the last mostly in a few cases. Cross-sections typically moved under twofold, but at worst by over 10⁵ (in Ge). By the later, fuller set of those repeats, about one in nine distances between the minima, and one in seven Huang–Rhys factors, moved by 10% or more. Searching 26 crossings in all coordinates changed their barriers by about 20% of their mean, and lowered 5 by over 0.1 eV. In a small cell, VASP's HSE06 repeated 172 sums of the two relaxation energies to 0.3% of their mean in the wider gaps, and to 0.5% in the narrower. In one more it ended in another electronic state, and was 55% higher. A barrier that rests on an extended curve is rough. Searching 61 defects again, with three times the random moves, found a lower state at 7 of their 183 stable charges (4%).", "definitions": "Q is the mass-weighted distance along the straight line from the higher charge's minimum (x = 0) to the lower's (x = 1). A charge's relaxation energy is its energy at the other's structure above its own minimum. Its phonon energy is from the cell's curvature along Q about that minimum, and its Huang–Rhys factor counts the phonons in its relaxation. A barrier on the curves is the least classical energy at which the two states meet, with the carrier at its band's edge. Tunnelling or a crossing off the line can make a real activation energy far lower, and a repulsive centre's field adds to it. Marcus's is (released − λ)²/4λ, for the mean relaxation energy λ, where the two are within twofold. A capture is inverted if it releases more than the final charge's relaxation energy. Light's energies are vertical ones, between the level and that band's edge. They're given where they lie in the gap and both charges keep the carrier on the defect, and don't show that it glows. A width is at half height, for a Gaussian. It takes one vibration along the line for all those in the cell, and so is narrower than they would give wherever soft and stiff ones both take part. A cross-section is for direct capture by many phonons alone, into one final structure, and is the coefficient over √(3kT/m), with the density-of-states mass. It leaves out capture through excited or hydrogen-like states, other vibrations, Auger capture and light, so a real one can be far larger. The carrier is taken to be in its band, though many oxides trap holes by themselves. A host's atom between the sites, with an empty site beside it, has sometimes just swung aside by about 1 Å, with its bonds whole. A small v is a vacancy.", "notes_with_values_in_HSE06_unless_they_name_another_method": ["Some of these results are doubtful; see the notes after them."], "band_gap_eV": {"HSE06": 3.02, "DD-r²SCAN": 4.08, "HISS": 4.04, "r²SCAN": 1.79}, "level_above_valence_band_eV": {"HSE06": 1.25, "DD-r²SCAN": 1.94, "HISS": 1.84, "r²SCAN": 0.37}, "distance_between_the_minima_u½Å": {"HSE06": 4.68, "DD-r²SCAN": 4.74, "HISS": 4.75, "r²SCAN": 4.43}, "longest_move_of_an_atom_Å": {"HSE06": 0.35, "DD-r²SCAN": 0.35, "HISS": 0.35, "r²SCAN": 0.32}, "part_of_each_relaxation_energy_from_ions_beyond_the_cell_eV": 0.26, "states": [{"charge": -1, "net_spin_μB": 1, "structure_in_HSE06": "One Li lies on a 5-fold site of Zn, with 5 O at 1.95 to 2.38 Å. One Li lies on a 5-fold site of Zn, with 5 O at 1.95 to 2.38 Å. Those two atoms are 3.38 Å apart.", "relaxation_is_a_rough_one_from_an_extended_curve_in": "HSE06, DD-r²SCAN and r²SCAN", "relaxation_energy_eV": {"HSE06": 1.33, "DD-r²SCAN": 1.61, "HISS": 1.66, "r²SCAN": 1.0}, "phonon_energy_meV": {"HSE06": 23, "DD-r²SCAN": 24, "HISS": 25, "r²SCAN": 20}, "Huang_Rhys_factor": {"HSE06": 50.0, "DD-r²SCAN": 59.0, "HISS": 60.0, "r²SCAN": 41.0}}, {"charge": -2, "net_spin_μB": 0, "structure_in_HSE06": "One Li lies on a 5-fold site of Zn, with 5 O at 1.96 to 2.46 Å. One Li lies on a 5-fold site of Zn, with 5 O at 1.95 to 2.46 Å. Those two atoms are 3.22 Å apart.", "relaxation_energy_eV": {"HSE06": 1.61, "DD-r²SCAN": 1.71, "HISS": 1.77, "r²SCAN": 1.39}, "phonon_energy_meV": {"HSE06": 33, "DD-r²SCAN": 33, "HISS": 34, "r²SCAN": 31}, "Huang_Rhys_factor": {"HSE06": 45.0, "DD-r²SCAN": 47.0, "HISS": 48.0, "r²SCAN": 40.0}}], "electron_capture": {"reaction": "Li_Zn–Li_Zn(-1) + e⁻ → Li_Zn–Li_Zn(-2)", "centre": "repulsive", "energy_released_eV": {"HSE06": 1.77, "DD-r²SCAN": 2.14, "HISS": 2.2, "r²SCAN": 1.42}, "barrier_on_the_curves_eV": {"HSE06": 0.01, "DD-r²SCAN": 0.05, "HISS": 0.04, "r²SCAN": 0.0}, "Marcus's_barrier_eV": {"HSE06": 0.01, "DD-r²SCAN": 0.03, "HISS": 0.03, "r²SCAN": 0.01}, "emitted_light_eV": {"HSE06": 0.16, "DD-r²SCAN": 0.43, "HISS": 0.44}, "absorbed_light_that_frees_the_carrier_eV": {"HISS": 3.86}, "no_cross_section": "No usable electron–phonon coupling was obtained."}, "hole_capture": {"reaction": "Li_Zn–Li_Zn(-2) + h⁺ → Li_Zn–Li_Zn(-1)", "centre": "attractive", "energy_released_eV": {"HSE06": 1.25, "DD-r²SCAN": 1.94, "HISS": 1.84, "r²SCAN": 0.37}, "barrier_rests_on_an_extended_curve_in": "HSE06, DD-r²SCAN, HISS and r²SCAN", "barrier_on_the_curves_eV": {"HSE06": 0.0, "DD-r²SCAN": 0.03, "HISS": 0.0}, "Marcus's_barrier_eV": {"HSE06": 0.01, "DD-r²SCAN": 0.01, "HISS": 0.0, "r²SCAN": 0.14}, "emitted_light_eV": {"HISS": 0.18}, "absorbed_light_that_frees_the_carrier_eV": {"HSE06": 2.86, "DD-r²SCAN": 3.65, "HISS": 3.61, "r²SCAN": 1.76}, "doubts_on_the_cross_section": "The coupling along the line is very weak, as it is where symmetry forbids it, so other vibrations, or a band just past the edge, may carry the capture. An attractive centre often captures much faster through its hydrogen-like states.", "direct_multiphonon_cross_section_at_300_K_cm²": {"HSE06": 2e-15, "DD-r²SCAN": 8.7e-16, "HISS": 1.8e-15, "r²SCAN": 1.4e-17}, "its_range_among_the_hybrids_in_decades": 0.4, "in_HSE06": {"coupling_eV_per_u½Å": 0.0008, "coupling_taken_at": "Li_Zn–Li_Zn(-1)", "Sommerfeld_factor_at_300_K": 35.0, "coefficient_at_300_K_cm³_per_s": 1.6e-08, "cross_section_cm²": {"150 K": 4.6e-15, "450 K": 1.2e-15}, "its_activation_energy_near_300_K_eV": -0.03}}, "agreement_between_methods": {"the_level_lies": {"in the gap's lower half": "HSE06, DD-r²SCAN, HISS and r²SCAN"}, "the_lower_barrier_on_the_curves_is": {"neither, within 0.05 eV or both too high": "HSE06, DD-r²SCAN and HISS", "the electron's": "r²SCAN"}, "the_electron's_capture_is": {"inverted": "HSE06, DD-r²SCAN, HISS and r²SCAN"}, "the_hole's_capture_is": {"not inverted": "HSE06 and r²SCAN", "inverted": "DD-r²SCAN and HISS"}, "range_of_λ_among_the_hybrids_as_percent_of_its_mean": 15}, "atoms_in_HSE06": {"orbital_that_takes_the_carrier": "By Löwdin's projections at x = 0.5 and one k-point, which can make like atoms differ, it has 68% on O7 (mostly p) and 8% on O10 (mostly p), and 2% on the half of the atoms that is furthest from the defect.", "bonds_and_near_distances_that_change_most_Å_from_-1_to_-2": ["Ga1–O7 2.643 → 1.973", "O13–Ga1 1.855 → 2.062", "O9–Li2 2.377 → 2.461", "O8–Li1 2.377 → 2.455", "O10–Zn2 2.026 → 1.952", "Zn1–O10 2.025 → 1.953"], "columns": "atom | place at x = 0, in Å from the defect's middle | move to x = 1, in Å | moments at x = 0 and 1, in μB | Bader charges likewise", "nearest_atoms": ["Li1 | 0.85 -1.46 0.00 | 0.01 0.10 0.02 | 0.00 0.00 | 0.90 0.90", "Li2 | -0.85 1.46 0.00 | 0.09 -0.04 0.02 | 0.00 0.00 | 0.90 0.90", "O1 | -0.82 1.43 -1.95 | -0.01 0.00 0.01 | 0.02 0.00 | -1.32 -1.33", "O2 | 0.83 -1.43 -1.95 | 0.00 -0.01 0.01 | 0.02 0.00 | -1.32 -1.33", "O3 | 2.57 -2.31 0.45 | 0.00 0.00 0.01 | 0.00 0.00 | -1.37 -1.37", "O4 | -0.72 3.39 0.45 | 0.00 0.00 0.01 | 0.00 0.00 | -1.37 -1.37", "O5 | -2.53 0.44 0.32 | 0.00 0.00 0.01 | 0.00 0.00 | -1.37 -1.37", "O6 | -0.88 -2.41 0.32 | -0.01 0.00 0.01 | 0.00 0.00 | -1.37 -1.37", "O7 | 0.93 0.54 0.14 | 0.00 0.00 0.32 | 0.82 0.00 | -0.84 -1.42", "O8 | 0.93 -1.29 2.37 | 0.01 -0.08 0.11 | 0.02 0.00 | -1.34 -1.35", "O9 | -0.65 1.45 2.37 | -0.07 0.04 0.11 | 0.02 0.00 | -1.34 -1.35", "Ga1 | 0.88 0.51 2.78 | 0.02 0.01 -0.35 | 0.01 0.00 | 1.96 1.99", "O10 | 2.41 1.39 2.20 | 0.12 0.07 0.12 | 0.04 0.00 | -1.32 -1.35", "Zn1 | 2.56 3.36 2.65 | 0.01 0.02 0.01 | 0.00 0.00 | 1.35 1.35", "Zn2 | 4.18 0.53 2.66 | 0.02 -0.01 0.01 | 0.00 0.00 | 1.35 1.35", "O11 | -2.39 0.53 4.61 | -0.04 -0.02 0.00 | 0.00 0.00 | -1.31 -1.31", "O12 | -0.73 -2.33 4.60 | -0.04 -0.03 0.00 | 0.00 0.00 | -1.31 -1.31", "O13 | 0.90 0.52 4.64 | 0.01 0.00 -0.14 | 0.00 0.00 | -1.34 -1.32"]}, "curves_in_HSE06": {"columns": "x | Q in u½Å | the cell's energy in eV above its own minimum, of Li_Zn–Li_Zn(-1) | of Li_Zn–Li_Zn(-2). Brackets mark a point that the curve leaves out, as one charge's electrons are changing their state there or before it, and a dash one that wasn't obtained.", "points": ["-1.21 | -5.66 | 2.623 | 5.673", "-0.92 | -4.29 | 1.422 | 4.211", "-0.62 | -2.92 | 0.622 | 3.065", "-0.33 | -1.54 | 0.164 | 2.157", "0.00 | 0.00 | 0.000 | 1.352", "0.25 | 1.17 | 0.083 | 0.854", "0.50 | 2.34 | 0.309 | 0.441", "0.75 | 3.51 | 0.629 | 0.133", "1.00 | 4.68 | (0.791) | 0.000", "1.27 | 5.95 | (1.060) | 0.257", "1.40 | 6.55 | (1.447) | 0.643", "1.55 | 7.25 | (2.267) | 1.465", "1.68 | 7.86 | (3.478) | 2.680"]}, "host_crystal": {"primitive_cell_Å": ["6.6346 0.0248 0.0275", "-1.6479 2.8543 0.0000", "1.6985 0.9806 8.6074"], "supercell_matrix": [[-2, -3, 1], [0, 3, -1], [-1, -3, -1]], "nearest_image_Å": 13.2, "means_over_directions_in_r²SCAN": {"optical_permittivity": 4.05, "static_permittivity": 11.9, "mean_longitudinal_optical_phonon_meV": 70}, "masses_of_one_band_and_valley_in_HSE06": {"electron": {"density_of_states": 0.25, "harmonic_mean": 0.25}, "hole": {"density_of_states": 2.1, "harmonic_mean": 1.7}}}, "notes_on_the_results": {"notes_with_values_in_HSE06_unless_they_name_another_method": ["In the search for starts this pair at -2 lay above its separated parts at every Fermi level, so there it isn't bound, and would last only while they can't move.", "In HISS the carrier changes its orbital on the defect between the minima. The curves keep to one orbital, so barriers beyond that change are less sure.", "In r²SCAN the curves leave out one or more points at or between the minima, from where the energy or slope breaks from their trend, so barriers beyond that are less sure."]}, "run_times": ["HSE06 relaxation and search for lower electronic states in our DFT code, 3 runs (168 atoms): 22 to 33 s each on one H100.", "HSE06 in our DFT code: both charges' relaxations, the points of both curves, and the searches for lower electronic states (168 atoms): 242 s on one H100.", "HSE06 relaxation of the perfect supercell, and band edges in the primitive cell, in our DFT code (168 atoms): 20 s on one H200.", "HSE06 electron–phonon couplings with the band edges in our DFT code (168 atoms): 164 s on one H100.", "DD-r²SCAN in our DFT code: both charges' relaxations, the points of both curves, and the searches for lower electronic states (168 atoms): 338 s on one H100.", "DD-r²SCAN relaxation of the perfect supercell, and band edges in the primitive cell, in our DFT code (168 atoms): 27 s on one H200.", "HISS in our DFT code: both charges' relaxations, the points of both curves, and the searches for lower electronic states (168 atoms): 312 s on one H100.", "HISS relaxation of the perfect supercell, and band edges in the primitive cell, in our DFT code (168 atoms): 41 s on one H200.", "r²SCAN in our DFT code: both charges' relaxations, the points of both curves, and the searches for lower electronic states (168 atoms): 1,146 s on 32 vCPUs (AMD EPYC 9755).", "r²SCAN relaxation of the perfect supercell, and band edges in the primitive cell, in our DFT code (168 atoms): 18 s on 32 vCPUs (AMD EPYC)."]}